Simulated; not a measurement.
{"formula": "Ni6AlAs", "space_group": "P4/mmm", "property": "magnetic ground state among collinear orders", "method": {"name": "r²SCAN", "program": "dft", "known_error": "On metals of V to Ni other than oxides and halides in our tests, it told rightly whether a magnet has a net moment or is an antiferromagnet in 82 of 96, made strong magnets' net moments 14% too large on average, and gave moments to 13 of 22 that have no magnetic order. Its competing phases and elements may have used one too. Put on one zero, their energies agreed within 0.13 meV per atom in nine of ten, but about one magnetic run in fifty ended in another state."}, "notes": ["The moments are spins alone, and a site's is that within a sphere whose radius is about 0.4 of its atom's shortest bond.", "A label such as Ni1 counts that element's sites, in the structure's order.", "Plain r²SCAN's moments in the antiferromagnetic metals that we tested were about right where the measured ones are large, but 1 to 2 μB too high where those are about 2 μB or less. Plain r²SCAN also gives moments, small or large, to many metals that have no magnetic order."], "caution": "Some of these results are doubtful; see the notes after them.", "values": {"magnetic_order": "antiferromagnetic", "kind_of_order_is_decided_in_this_method": false, "net_moment_μB_per_formula_unit": 0.0, "site_moments_μB": {"Ni1": [0.15, -0.15], "Ni3": [0.18, -0.18]}, "list_of_orders": [{"order": "the ground state's order (spins opposed in none of the bridged Ni3–Ni3 pairs at 3.52 Å and all at 3.55 Å)", "energy_meV_per_magnetic_atom": -1.4}, {"order": "parallel spins (0.2 μB on only 2/5 of the Ni)", "energy_meV_per_magnetic_atom": -0.9}, {"order": "parallel spins (0.1 μB on Ni)", "energy_meV_per_magnetic_atom": -0.8}, {"order": "no moments", "energy_meV_per_magnetic_atom": 0}]}, "structure": {"cell": {"a": 3.523, "c": 7.105}, "sites": [["Ni", "1a", 0, 0, 0], ["Ni", "1b", 0, 0, 0.5], ["Ni", "4i", 0, 0.5, 0.2504], ["Al", "1c", 0.5, 0.5, 0], ["As", "1d", 0.5, 0.5, 0.5]], "relaxed_in": "r²SCAN", "starting_structure": "a calculated one, made by putting other elements into a structure from the Materials Project or the Crystallography Open Database and relaxing it with the learned potential PET-OMat"}, "ground_state": {"method": "r²SCAN", "program": "dft", "energy_above_hull_meV_per_atom": 28}, "notes_on_the_results": {"notes": ["By their coarse meshes of k-points, the list's energies can be several meV off.", "The magnetic order is undecided, since the lowest states are too close to rank with confidence. The values are for one of them. Spins are parallel out to 3.52 Å, and opposed in half of the Ni3–Ni3 pairs at 3.55 Å and in none of the Ni1–Ni3 pairs at 4.32 Å. The spins form (001) layers 1.8 to 3.5 Å apart, three up and three down. Only some starts reach its moments, and DFT often gives such a metal moments that the real one lacks, so this one's may not be real.", "This is the lowest state found from nine collinear starts. The list's distances and energies, per magnetic atom, are from rougher runs with fewer k-points, on the structure relaxed from parallel spins. With the full k-points, and relaxed only where that promised a gain, this state lies 0.7 meV per magnetic atom below parallel spins. Relaxing this order promised next to no gain, so its structure is the one to which the parallel start relaxed. The atoms that count as magnetic here are 5/6 of the Ni."]}}